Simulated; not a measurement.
{"formula": "Sc6SeS5", "space_group": "C2/m", "property": "optical response and colour of a metal", "method": {"name": "r²SCAN", "program": "dft", "known_error": "In our tests on 21 metals, its reflectance near 633 nm missed the measured one by 4 percentage points in the median, but by 19 to 28 in copper, TiN and AuAl₂, and in an earlier test by 38 in VN."}, "notes": ["The spectrum is that of independent particles, without local fields or spin–orbit coupling. The free electrons' damping isn't calculated, but taken as 0.1 eV. The transitions between bands are smeared by 0.1 eV, and their lifetimes, which would smooth peaks and dips, are left out.", "A reflectance is a flat surface's at normal incidence, and the colour is that of its mirror reflection in daylight. They and ε are means over polarisations. The film is free-standing and has that mean ε, and the sunlight is AM1.5G. The sphere is far smaller than the wavelength, and a value for a range is a mean over photon energy. The dip is the lowest clear local minimum from 390 to 750 nm, and its place is only rough.", "The lowest plasmon is taken as the first energy at which ε₁ rises through zero with an ε₂ under 2, or under 5 if that zero is sharp. The strongest peak of energy loss can lie far higher."], "structure": {"cell": {"a": 6.432, "b": 11.148, "c": 6.439, "beta": 109.48}, "sites": [["Sc", "4i", 0.2545, 0, 0.735], ["Sc", "8j", 0.2395, 0.3273, 0.7329], ["Se", "2a", 0, 0, 0], ["S", "2d", 0, 0.5, 0.5], ["S", "4g", 0, 0.3331, 0], ["S", "4h", 0, 0.1626, 0.5]], "relaxed_in": "r²SCAN", "starting_structure": "a calculated one from the Alexandria database"}, "values": {"unscreened_plasma_energy_of_free_electrons_eV": 4.29, "least_unscreened_plasma_energy_over_polarisations_eV": 3.52, "polarisation_of_plasmon_and_onset": "in the direction in which the crystal conducts best", "lowest_plasmon_eV": 2.78, "interband_onset_eV": null, "width_of_clear_window_above_plasmon_eV": 0.0, "reflectance_percent": {"450 nm": 24, "550 nm": 62, "633 nm": 72, "650 nm": 73}, "permittivity_at_633_nm": {"ε1": -6.3, "ε2": 3.6}, "dip_in_reflectance": {"wavelength_nm": 400, "reflectance_percent": 4}, "interband_ε2": {"0.5 eV": 30, "0.75 eV": 34, "1 eV": 25, "1.25 eV": 9.9, "1.5 eV": 5.8, "2 eV": 3.2, "3 eV": 0.88, "5 eV": 5.6}, "plasmonic_quality_−ε1/ε2_at_633_nm": 1.7, "colour_CIELAB": {"L*": 82, "a*": -6, "b*": 41, "C*": 41}, "sunlight_absorbed_by_an_opaque_piece_percent": 32, "daylight_through_a_10_nm_film_percent": 71, "width_of_hyperbolic_range_eV": 0.0, "absorption_of_a_small_sphere_in_water_um2_per_um3": {"400 to 700 nm": 50, "700 to 1350 nm": 5.1}, "mean_interband_ε2_from_800_to_2500_nm": 21}, "ground_state": {"method": "r²SCAN", "program": "dft", "energy_above_hull_meV_per_atom": 31, "magnetic_order": "none"}, "notes_on_the_results": {"notes": ["The free electrons' plasma energy is 4.29 eV (4.8 along a, 4.5 along b and 3.5 perpendicular to the ab plane). The plasmon is given for light polarised in the direction in which the crystal conducts best. With the transitions between bands, the lowest plasmon lies at 2.78 eV, where that polarisation's ε₁ rises through zero and ε₂, with the free electrons' part, is 1.1.", "Up to 8 eV, the mean ε₂ of the transitions between bands has local peaks of 42 at 0.8 eV and 7.9 at 5.6 eV. For light polarised in the direction in which the crystal conducts best, the ε₂ of the transitions between bands is already over 1 at 0.3 eV, the lowest energy that is looked at, so no onset is given. But it falls under 1 higher up. Counting only energies below 5 eV, it stays there longest from 2.79 eV, and that stretch ends at 3.44 eV. It is over 1 at the plasmon, so no clear window, in which it would stay under 1, opens there.", "Between 0.5 and 5 eV, a small sphere of it in water absorbs with its most prominent peak at 2.35 eV, where its cross-section for each volume is 100 μm² per μm³ and ε is −2.8 + 2.1i for the polarisation that absorbs most. The sphere's plasmon needs ε₁ near −3.5 and a small ε₂.", "From 0.56 eV to 0.84 eV, ε₁ is negative for one polarisation and positive for another, and that is the widest of several such stretches. But to count as hyperbolic it has to be larger in size than ε₂ in both, and no such range is 0.05 eV wide. Within that stretch it comes nearest at 0.68 eV, where ε is −72 + 25i along a and 27 + 45i perpendicular to the ab plane."]}, "run_times": {"this_property": ["r²SCAN single point with independent-particle optics (12 atoms, 288 k-points, 94 empty bands): 29 min on 16 vCPUs (Intel Xeon)."]}}